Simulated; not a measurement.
{"title": "PH₃(g) → PH₂* + H*, at the two atoms of one dimer (bare Ge and bare Ge) on Ge(001)-2×1", "sort": "dissociative adsorption", "process": "epitaxy on Ge from the vapour, or its doping, pretreatment or contamination", "equation": "PH₃(g) → PH₂* + H*", "surface": "Ge(001)-2×1: rows of dimers, eight to a cell. It is clean. The site is the two atoms of one dimer (Ge and Ge), which are bare. In the equation, * marks a group on the surface.", "molecules": ["phosphine"], "series": [{"series": "dissociative adsorption, as the crystal changes (reaction: PH₃(g) → PH₂* + H*; face: (001)-2×1; cover of the other sites: none; site: the two atoms of one dimer)", "what_changes": "the crystal", "here": "Ge, at the two atoms of one dimer (bare Ge and bare Ge)"}, {"series": "dissociative adsorption, as the reaction changes (crystal: Ge; face: (001)-2×1; cover of the other sites: none; at the two atoms of one dimer (bare Ge and bare Ge))", "what_changes": "the reaction", "here": "PH₃(g) → PH₂* + H*"}, {"series": "dissociative adsorption, as the crystal changes (reaction: PH₃(g) → PH₂* + H*; face: (001)-2×1; cover of the other sites: none; strain: that of growth on Ge; at the two atoms of one dimer (bare Ge and bare Ge))", "what_changes": "the crystal", "here": "Ge"}, {"series": "dissociative adsorption, as the face changes (reaction: PH₃(g) → PH₂* + H*; crystal: Ge; cover of the other sites: none)", "what_changes": "the face", "here": "(001)-2×1, at the two atoms of one dimer (bare Ge and bare Ge)"}, {"series": "dissociative adsorption, as the cover of the other sites changes (reaction: PH₃(g) → PH₂* + H*; crystal: Ge; face: (001)-2×1; at the two atoms of one dimer (bare Ge and bare Ge))", "what_changes": "the cover of the other sites", "here": "none"}, {"series": "dissociative adsorption, as the site changes (reaction: PH₃(g) → PH₂* + H*; crystal: Ge; face: (001)-2×1; cover of the other sites: none)", "what_changes": "the site", "here": "at the two atoms of one dimer (bare Ge and bare Ge)"}, {"series": "dissociative adsorption, as the site's atoms change (reaction: PH₃(g) → PH₂* + H*; crystal: Ge; face: (001)-2×1; cover of the other sites: none; site: the two atoms of one dimer)", "what_changes": "the site's atoms", "here": "at the two atoms of one dimer (bare Ge and bare Ge)"}, {"series": "dissociative adsorption, as the strain changes (reaction: PH₃(g) → PH₂* + H*; crystal: Ge; face: (001)-2×1; cover of the other sites: none; at the two atoms of one dimer (bare Ge and bare Ge))", "what_changes": "the strain", "here": "none"}, {"series": "dissociative adsorption, as the top layers change (reaction: PH₃(g) → PH₂* + H*; crystal: Ge; face: (001)-2×1; cover of the other sites: none; site: the two atoms of one dimer)", "what_changes": "the top layers", "here": "the crystal's own, at the two atoms of one dimer (bare Ge and bare Ge)"}], "method": {"slab": "The slab has 7 atomic layers, and was built at the bulk's r²SCAN+rVV10 lattice constants. Its lowest two layers are held, as is the underside's ending of H. The top's reconstruction and cover were chosen, and weren't tested against others. For this record DFT relaxed all but the 64 held atoms of the slab's 144 (Ge₁₁₂H₃₂), in a periodic cell of 16.00 by 16.00 Å at 90° (2.56 nm²) that is 25 Å high.", "dft": "Plane-wave PAW DFT in our DFT code, with a cutoff of 510 eV (around which the plane waves fade out), the single k-point (0.25, 0.25), Gaussian smearing of 0.02 eV and a dipole correction. Each gas is one molecule in a box, at the same cutoff. Structures were converged on r²SCAN+rVV10's own forces, to 0.03 eV/Å unless a doubt says otherwise, by our optimiser, in which a learned potential only chooses the next point. Each energy is then a single point with a search for lower electronic states, magnetic ones included. The values in HSE06-D3(BJ), rev-vdW-DF2 and RPBE are such single points on r²SCAN+rVV10's structures, and not those methods' own minima or saddles. RPBE has no dispersion term, so can put a state that dispersion binds, as it does a large adsorbed molecule, far too high.", "search": "Paths were searched with the potential PET-MAD (PET-MAD-S 1.6, learned from r²SCAN without spin), with D3(BJ) added. From 2 choices of reacting atoms it relaxed 213 poses with the bonds half made, tried to climb from 23 of them to saddles, and drove the bonds from 20 other starts, and found 41 paths, repeats included. Some of those tries were on this slab with its other bare atoms of group IV capped by H, since the potential can let them catch the fragments. A saddle from there was only a first guess on the bare slab. 3 of the lowest paths were then tried in DFT. The record gives one that runs downhill from the gas if there is one, and otherwise the lowest, preferring those without side reactions. Each saddle has a negative curvature in DFT, and was followed down on both sides. A lower path, or another reaction altogether, may exist. Any barrier between the gas and the path's start wasn't searched for in DFT.", "zero_point_terms": "They are harmonic, from the vibrations of 10 atoms at and around the reacting bonds, with all the others held. Each is for r²SCAN+rVV10's own states, and needn't suit a method whose value is between others.", "warnings": "The optimiser's points go through the program's interface for dynamics, which can warn of a trajectory's energy whenever the search jumps to an unrelated structure. A real change of electronic state at a given structure shows against its single point, and is then listed as a doubt."}, "known_errors": ["This sort of step missed our check against measurements. Against 3 measured activation energies of hydrides' and HCl's sticking on Si(001) and Ge(001), with zero-point terms added and the lowest of our mechanisms for each, r²SCAN+rVV10 was off by 0.33 eV on average (98% of their mean size), and too low in each. On the same structures the error was 0.26 eV (77%) in HSE06-D3(BJ), 0.21 eV (62%) in rev-vdW-DF2, 0.19 eV (57%) in RPBE. An apparent activation energy of sticking is only a rough measure of the saddle's energy from the gas.", "In 94 random steps of this kind, a second search with two to four times the tries found a path more than 0.1 eV lower, or one with no barrier, in 6, where barriers averaged 1.0 eV. Six slower ones hadn't ended, and neither search can find a mechanism that wasn't among its routes.", "On our structures, mostly of non-metals, VASP's single points repeated 133 of r²SCAN+rVV10's barriers to 0.008 eV on average (1% of their mean size), and 159 reaction energies to 0.012 eV (1%). A finer k-mesh moved such values by under 0.01 eV on average (under 1%), and by 0.17 eV at most.", "Energies are electronic ones, extrapolated to no smearing, with no zero-point, thermal or entropy terms and no spin–orbit coupling. They hold for this slab and coverage, and the slab's size wasn't varied for this case."], "reacting_bonds": {"site_and_mechanism": "PH₂ goes to a surface Ge atom and H to the other", "bonds_to_form": ["P145–Ge11", "H146–Ge12"], "bonds_to_break": ["P145–H146"]}, "outcome": "One saddle was found on the path.", "values": [{"quantity": "barrier", "definition": "The energy of the saddle less that of the path's start.", "eV": {"r²SCAN+rVV10": 0.85, "HSE06-D3(BJ)": 0.97, "rev-vdW-DF2": 0.88, "RPBE": 0.87}, "agreement": "The slab's 3 methods with dispersion span 0.12 eV, or 14% of r²SCAN+rVV10's value.", "zero_point_term_to_add_eV": {"r²SCAN+rVV10": -0.11}}, {"quantity": "saddle's energy from the gas", "definition": "The energy of the saddle less that of the reactants apart. It's negative where the saddle lies below the gas's level.", "eV": {"r²SCAN+rVV10": -0.19, "HSE06-D3(BJ)": -0.16, "rev-vdW-DF2": 0.06, "RPBE": 0.47}, "agreement": "The slab's 3 methods with dispersion disagree on the sign, and span 0.25 eV, or 132% of r²SCAN+rVV10's value. RPBE, without dispersion, has the opposite sign to r²SCAN+rVV10.", "zero_point_term_to_add_eV": {"r²SCAN+rVV10": -0.02}}, {"quantity": "reverse barrier", "definition": "The energy of the saddle less that of the path's end.", "eV": {"r²SCAN+rVV10": 1.38, "HSE06-D3(BJ)": 1.45, "rev-vdW-DF2": 1.26, "RPBE": 1.31}, "agreement": "The slab's 3 methods with dispersion span 0.19 eV, or 14% of r²SCAN+rVV10's value.", "zero_point_term_to_add_eV": {"r²SCAN+rVV10": -0.06}}, {"quantity": "adsorption energy", "definition": "The energy of the path's start less that of the reactants apart. It's negative where the gas binds. In that state Ge11–P145 formed already, though none of the step's bonds has parted. Only places near the reacting sites were searched.", "eV": {"r²SCAN+rVV10": -1.04, "HSE06-D3(BJ)": -1.13, "rev-vdW-DF2": -0.83, "RPBE": -0.4}, "agreement": "The slab's 3 methods with dispersion agree on the sign, and span 0.30 eV, or 29% of r²SCAN+rVV10's value. RPBE, without dispersion, has the same sign as r²SCAN+rVV10.", "zero_point_term_to_add_eV": {"r²SCAN+rVV10": 0.08}}, {"quantity": "reaction energy", "definition": "The energy of the path's end less that of the reactants apart. It's negative where the step releases energy. The product is the minimum in which this path ends, and may not be the lowest.", "eV": {"r²SCAN+rVV10": -1.57, "HSE06-D3(BJ)": -1.61, "rev-vdW-DF2": -1.2, "RPBE": -0.84}, "agreement": "The slab's 3 methods with dispersion agree on the sign, and span 0.41 eV, or 26% of r²SCAN+rVV10's value. RPBE, without dispersion, has the same sign as r²SCAN+rVV10.", "zero_point_term_to_add_eV": {"r²SCAN+rVV10": 0.04}}], "rate_constants": {"about": "log₁₀ of rates in s⁻¹ over one saddle at one site, by harmonic transition-state theory. Each takes its method's energies, and r²SCAN+rVV10's quantum vibrations of the atoms that the zero-point terms cover, with those under 50 cm⁻¹ raised to that. The spread is that of the methods with dispersion. It isn't the whole error, since tunnelling, other paths, anharmonic motion and the other atoms' entropy are left out. None is given where a barrier is too low for the theory, or from a molecule that the method binds by under 3kT. They haven't been checked against measurements, and aren't rates of growth or etching.", "tables": [{"of": "From the gas over the saddle. It's for a free site and an ideal gas at 1 Torr, and holds while adsorbed molecules mostly desorb again. None is given where they would mostly fill the site.", "rates": [{"celsius": 300, "log10_per_second": {"r²SCAN+rVV10": 3.6, "HSE06-D3(BJ)": 3.4, "rev-vdW-DF2": 1.5, "RPBE": -2.1}, "spread_in_decades": 2.1}, {"celsius": 400, "log10_per_second": {"r²SCAN+rVV10": 3.4, "HSE06-D3(BJ)": 3.2, "rev-vdW-DF2": 1.6, "RPBE": -1.5}, "spread_in_decades": 1.8}, {"celsius": 500, "log10_per_second": {"r²SCAN+rVV10": 3.3, "HSE06-D3(BJ)": 3.1, "rev-vdW-DF2": 1.7, "RPBE": -1.0}, "spread_in_decades": 1.6}]}, {"of": "From the path's start over the saddle. The molecule can desorb instead, so this doesn't rank gases by how readily they react.", "rates": [{"celsius": 300, "log10_per_second": {"r²SCAN+rVV10": 5.5, "HSE06-D3(BJ)": 4.5, "rev-vdW-DF2": 5.3, "RPBE": 5.4}, "spread_in_decades": 1.0}, {"celsius": 400, "log10_per_second": {"r²SCAN+rVV10": 6.5, "HSE06-D3(BJ)": 5.6, "rev-vdW-DF2": 6.3, "RPBE": 6.4}, "spread_in_decades": 0.9}, {"celsius": 500, "log10_per_second": {"r²SCAN+rVV10": 7.2, "HSE06-D3(BJ)": 6.5, "rev-vdW-DF2": 7.1, "RPBE": 7.1}, "spread_in_decades": 0.7}]}, {"of": "Backwards from the path's end over the saddle.", "rates": [{"celsius": 300, "log10_per_second": {"r²SCAN+rVV10": 1.0, "HSE06-D3(BJ)": 0.4, "rev-vdW-DF2": 2.1, "RPBE": 1.7}, "spread_in_decades": 1.7}, {"celsius": 400, "log10_per_second": {"r²SCAN+rVV10": 2.8, "HSE06-D3(BJ)": 2.3, "rev-vdW-DF2": 3.7, "RPBE": 3.3}, "spread_in_decades": 1.4}, {"celsius": 500, "log10_per_second": {"r²SCAN+rVV10": 4.1, "HSE06-D3(BJ)": 3.6, "rev-vdW-DF2": 4.9, "RPBE": 4.6}, "spread_in_decades": 1.3}]}]}, "notes": ["HSE06-D3(BJ)'s values are less sure, since the program warned of the saddle (dispersion reference change)."], "states": {"about": "All of these are r²SCAN+rVV10's, unless a key names another method. An atom's number is its place in the cell, and a bonded neighbour is any atom within about 1.3 times the sum of the covalent radii, which at a saddle can be a mere contact. Energies count from the surface before the step, with any arriving gas far away. An imaginary wavenumber is from DFT's curvature along a direction that the optimiser's model gave, so its size is a lower limit. Stiff vibrations are the harmonic ones above 1300 cm⁻¹, of the atoms around the reacting bonds alone. Bader's charges are left out where their basins were doubtful, and on a slab with covalent bonds between like atoms, where their signs can mislead. Löwdin's are on another scale, and are too positive by the electrons that their orbitals miss, as their mean shows. A slab's gap and edges are those of the whole thin slab at its k-points, surface states and underside included, so they aren't the material's own. Those points omit Γ, so they can overstate even the slab's gap, and serve only to compare states. Where a molecule has no bound empty level, its LUMO is a state of its box. The dipole is the whole cell's, and is positive where its positive end is on top.", "in_order": [{"state": "the surface before the step", "is": "a minimum", "bonded_neighbours_Å": {"Ge11": "Ge27 2.44, Ge23 2.44, Ge12 2.53", "Ge12": "Ge24 2.53, Ge28 2.53, Ge11 2.53"}, "loewdin_charges_e": {"Ge11": 0.2, "Ge12": -0.09, "mean of all atoms": 0.03}, "gap_eV": {"r²SCAN+rVV10": 0.72, "HSE06-D3(BJ)": 1.07}, "band_edges_from_the_vacuum_eV": {"r²SCAN+rVV10": {"highest_filled": -5.14, "lowest_empty": -4.41}, "HSE06-D3(BJ)": {"highest_filled": -5.23, "lowest_empty": -4.15}}, "dipole_e_Å": -0.1}, {"state": "the arriving gas", "is": "a molecule of PH₃", "lengths_Å": {"P145–H146": 1.42}, "stiff_vibrations_per_cm": [2395, 2403, 2405], "bonded_neighbours_Å": {"P145": "H146 1.42, H147 1.42, H148 1.42", "H146": "P145 1.42"}, "loewdin_charges_e": {"P145": 0.06, "H146": 0.04, "mean of all atoms": 0.05}, "homo_lumo_gap_eV": {"r²SCAN+rVV10": 6.77, "HSE06-D3(BJ)": 6.92}}, {"state": "the path's start", "is": "a minimum", "energy_eV": -1.04, "lengths_Å": {"P145–Ge11": 2.39, "H146–Ge12": 4.35, "P145–H146": 1.41}, "stiff_vibrations_per_cm": [2389, 2447, 2461], "bonded_neighbours_Å": {"Ge11": "P145 2.39, Ge23 2.48, Ge27 2.48, Ge12 2.59", "Ge12": "Ge28 2.54, Ge24 2.54, Ge11 2.59", "P145": "H146 1.41, H148 1.41, H147 1.41, Ge11 2.39", "H146": "P145 1.41"}, "loewdin_charges_e": {"Ge11": 0.03, "Ge12": -0.12, "P145": 0.45, "H146": 0.07, "mean of all atoms": 0.03}, "gap_eV": {"r²SCAN+rVV10": 0.73, "HSE06-D3(BJ)": 1.08}, "dipole_e_Å": 0.37}, {"state": "the saddle", "is": "a saddle", "energy_eV": -0.19, "lengths_Å": {"P145–Ge11": 2.36, "H146–Ge12": 1.94, "P145–H146": 1.64}, "angles_deg": {"H146–P145–Ge11": 86, "P145–H146–Ge12": 119}, "imaginary_wavenumber_per_cm": 885, "stiff_vibrations_per_cm": [2310, 2445], "bonded_neighbours_Å": {"Ge11": "P145 2.36, Ge23 2.45, Ge27 2.45, Ge12 2.54", "Ge12": "H146 1.94, Ge28 2.48, Ge24 2.48, Ge11 2.54", "P145": "H148 1.41, H147 1.43, H146 1.64, Ge11 2.36", "H146": "P145 1.64, Ge12 1.94"}, "loewdin_charges_e": {"Ge11": 0.03, "Ge12": -0.09, "P145": 0.24, "H146": 0.05, "mean of all atoms": 0.03}, "gap_eV": {"r²SCAN+rVV10": 0.73, "HSE06-D3(BJ)": 1.08}, "dipole_e_Å": 0.19}, {"state": "the path's end", "is": "a minimum", "energy_eV": -1.57, "lengths_Å": {"P145–Ge11": 2.34, "H146–Ge12": 1.54, "P145–H146": 3.83}, "stiff_vibrations_per_cm": [2050, 2351, 2362], "bonded_neighbours_Å": {"Ge11": "P145 2.34, Ge23 2.46, Ge27 2.47, Ge12 2.50", "Ge12": "H146 1.54, Ge28 2.46, Ge24 2.46, Ge11 2.50", "P145": "H148 1.42, H147 1.42, Ge11 2.34", "H146": "Ge12 1.54"}, "loewdin_charges_e": {"Ge11": 0.09, "Ge12": 0.11, "P145": 0.01, "H146": -0.02, "mean of all atoms": 0.03}, "gap_eV": {"r²SCAN+rVV10": 0.74, "HSE06-D3(BJ)": 1.09}, "dipole_e_Å": -0.12}]}, "structures": {"about": "Positions in Å of the reacting groups and the atoms that hold them, with the vacuum along +z. The slab is periodic in its plane, so two bonded atoms may be printed a cell apart. The minima and saddles are r²SCAN+rVV10's.", "the path's start": "Ge11 8.87 8.00 15.09; Ge12 11.36 8.00 15.79; Ge23 8.11 5.87 14.08; Ge24 11.88 6.15 14.13; Ge27 8.11 10.13 14.08; Ge28 11.89 9.85 14.14; P145 7.64 8.02 17.14; H146 7.78 6.92 18.00; H147 6.24 8.08 16.99; H148 7.86 9.09 18.03", "the saddle": "Ge11 8.73 7.99 15.11; Ge12 11.24 8.01 15.51; Ge23 8.09 5.85 14.10; Ge24 11.90 6.07 14.09; Ge27 8.09 10.14 14.12; Ge28 11.92 9.94 14.11; P145 8.85 7.89 17.46; H146 10.47 7.68 17.26; H147 7.78 7.39 18.26; H148 8.88 9.23 17.88", "the path's end": "Ge11 8.66 8.00 15.30; Ge12 11.16 8.00 15.33; Ge23 8.12 5.91 14.11; Ge24 11.90 6.02 14.07; Ge27 8.11 10.09 14.12; Ge28 11.90 9.98 14.07; P145 8.00 7.85 17.54; H146 11.75 8.00 16.75; H147 6.62 8.03 17.25; H148 8.20 9.24 17.79"}, "run_times": ["relaxations with the learned potential PET-MAD and D3(BJ) (144 atoms): 27 s on 8 vCPUs (AMD EPYC).", "r²SCAN+rVV10 relaxation in our DFT code, with the learned potential PET-MAD choosing the steps, 3 runs (144 to 148 atoms): 69 to 196 s each on 16 vCPUs (AMD EPYC).", "r²SCAN+rVV10 single point in our DFT code, with a search for lower electronic states, 6 runs (144 to 148 atoms): 153 to 323 s each on 16 vCPUs (AMD EPYC, Intel Xeon).", "search for the step's paths with the learned potential PET-MAD and D3(BJ), 2 runs (148 to 162 atoms): 1,207 to 3,044 s each on 16 vCPUs (Intel Xeon).", "r²SCAN+rVV10 relaxation of a molecule in our DFT code, with the learned potential PET-MAD choosing the steps, 2 runs (4 atoms): 12 to 22 s each on 8 vCPUs (AMD EPYC).", "r²SCAN+rVV10 single point of a molecule in our DFT code, with a search for lower electronic states (4 atoms): 16 s on 8 vCPUs (AMD EPYC).", "r²SCAN+rVV10 search for saddles and their ends in our DFT code, with the learned potential PET-MAD choosing the steps (148 atoms): 2,342 s on 16 vCPUs (AMD EPYC).", "rev-vdW-DF2 single point of a molecule in our DFT code, with a search for lower electronic states (4 atoms): 9 s on 8 vCPUs (AMD EPYC).", "RPBE single point of a molecule in our DFT code, with a search for lower electronic states (4 atoms): 6 s on 8 vCPUs (AMD EPYC).", "HSE06-D3(BJ) single point of a molecule in our DFT code, with a search for lower electronic states (4 atoms): 10 s on 8 vCPUs (AMD EPYC).", "rev-vdW-DF2 single point in our DFT code, with a search for lower electronic states (144 atoms): 121 s on 16 vCPUs (AMD EPYC).", "RPBE single point in our DFT code, with a search for lower electronic states (144 atoms): 123 s on 16 vCPUs (AMD EPYC).", "HSE06-D3(BJ) single point in our DFT code, with a search for lower electronic states (144 atoms): 33 s on one H200.", "rev-vdW-DF2 single points on 3 structures in our DFT code, with a search for lower electronic states (148 atoms): 637 s on 16 vCPUs (AMD EPYC).", "RPBE single points on 3 structures in our DFT code, with a search for lower electronic states (148 atoms): 535 s on 16 vCPUs (AMD EPYC).", "HSE06-D3(BJ) single points on 3 structures in our DFT code, with a search for lower electronic states (148 atoms): 106 s on one H200.", "r²SCAN+rVV10 force constants by finite differences in our DFT code, 4 runs (144 to 148 atoms): 751 to 2,001 s each on 16 vCPUs (AMD EPYC).", "r²SCAN+rVV10 force constants by finite differences in our DFT code (4 atoms): 36 s on 8 vCPUs (AMD EPYC)."]}